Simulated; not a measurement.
{"formula": "Cs2RbAs", "space_group": "P6_3/mmc", "property": "spin–orbit splittings at the band edges", "method": {"name": "r²SCAN with spin–orbit coupling", "program": "dft", "known_error": "In our tests on 11 semiconductors with no atom heavier than tellurium, r²SCAN's split-off energies were typically 5% under the measured ones (in Carrier and Wei, arXiv:cond-mat/0403409), while its gaps are usually too narrow, and its spin splittings have had only one test against measurement (Sakano et al., arXiv:1205.3005)."}, "notes": ["The bands, and so the gap, were made self-consistent with spin–orbit coupling, with no atom moved.", "The crystal has an inversion, which with time reversal keeps every level twofold, so no band's spins are split."], "caution": "The crystal's structure or ground state is in some doubt; see the notes after the results.", "structure": {"cell": {"a": 6.056, "c": 11.28}, "sites": [["Cs", "4f", "1/3", "2/3", 0.5828], ["Rb", "2b", 0, 0, 0.25], ["As", "2c", "1/3", "2/3", 0.25]], "relaxed_in": "r²SCAN+rVV10", "starting_structure": "a calculated one, made by putting other elements into a structure from the Materials Project or the Crystallography Open Database and relaxing it with the learned potential PET-OMat"}, "values": {"r²SCAN_gap_without_the_coupling_eV": 0.26, "r²SCAN_gap_with_the_coupling_eV": 0.26, "valence_top_at": "M", "conduction_bottom_at": "Γ", "valence_spin_splitting_meV": 0, "valence_spin_splitting_coefficient_α_eV_Å": 0, "conduction_spin_splitting_meV": 0, "conduction_spin_splitting_coefficient_α_eV_Å": 0}, "ground_state": {"method": "r²SCAN+rVV10", "program": "dft", "energy_above_hull_meV_per_atom": 0, "magnetic_order": "none"}, "notes_on_the_results": {"notes": ["Without the coupling, neither edge is a threefold level that lies clear of the other bands, so no split-off energy is given.", "The remaining notes are on the crystal's structure and ground state.", "In r²SCAN+rVV10, a gap as narrow as this crystal's is often half the real one, or less."]}, "run_times": {"this_property": ["r²SCAN single point, 2 runs (8 atoms): 9 s (32 k-points) and 13 s (144 k-points) on 4 vCPUs (Intel Xeon).", "r²SCAN single point with band energies, 3 runs (8 atoms, 75 k-points): from 13 s (bands at 18 k-points) to 21 s (bands at 56 k-points) on 4 vCPUs (Intel Xeon), summing to 47 s.", "r²SCAN+SOC single point with band energies (8 atoms, 75 k-points, with a search for the band edges over many further k-points): 9 s on 16 vCPUs (Intel Xeon).", "Together these used 7.0 vCPU-minutes."]}}